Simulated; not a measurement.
{"formula": "ZrNiSi", "space_group": "P2_1/m", "property": "plasma frequency and Fermi velocity", "method": {"name": "r²SCAN", "program": "The DFT code and BoltzTraP2 26.3.1", "known_error": "In our tests on 28 metals, its plasma frequencies missed the measured ones by 13% in the median and were mostly too high, most of all in the magnets Fe and FeSn, at 1.7 and 2.6 times the measured."}, "notes": ["BoltzTraP2 interpolated the bands from 1530 irreducible k-points. The sums over the Fermi surface are at 300 K, without spin–orbit coupling. The plasma frequency is Drude's, unscreened. All electrons are taken to have one mean free path λ, which isn't calculated. Correlations that make electrons heavier are left out."], "caution": "The crystal's structure or ground state is in some doubt; see the notes after the results.", "structure": {"cell": {"a": 6.375, "b": 3.838, "c": 10.909, "beta": 90.16}, "sites": [["Zr", "2e", 0.0101, 0.25, 0.2982], ["Zr", "2e", 0.5124, 0.25, 0.3743], ["Zr", "2e", 0.6589, 0.25, 0.0748], ["Ni", "2e", 0.0061, 0.25, 0.9106], ["Ni", "2e", 0.1447, 0.25, 0.5416], ["Ni", "2e", 0.6516, 0.25, 0.7947], ["Si", "2e", 0.225, 0.25, 0.0907], ["Si", "2e", 0.2782, 0.25, 0.7526], ["Si", "2e", 0.7749, 0.25, 0.5735]], "relaxed_in": "r²SCAN", "starting_structure": "a calculated one from the Alexandria database"}, "values": {"plasma_frequency_eV": 1.55, "rms_fermi_velocity_1e5_m_per_s": 2.04, "resistivity_times_mean_free_path_1e-16_ohm_m2": 44.6, "lowest_plasma_frequency_eV": 1.07, "highest_plasma_frequency_eV": 2.06, "resistivity_times_mean_free_path_along_best_axis_1e-16_ohm_m2": 27.8, "resistivity_times_mean_free_path_along_worst_axis_1e-16_ohm_m2": 80.0}, "ground_state": {"method": "r²SCAN", "program": "dft", "energy_above_hull_meV_per_atom": 16, "magnetic_order": "none"}, "notes_on_the_results": {"notes": ["The plasma frequency is 2.06 eV along b, 1.37 at 13° from c and 1.07 at 13° from the normal to the bc plane, with a root mean square of 1.55. On their own k-mesh, these sums have 0.33 states per eV and atom at the Fermi level.", "The resistivity times λ is 27.8 × 10⁻¹⁶ Ω m² along b, 53.1 at 15° from c and 80.0 at 15° from the normal to the bc plane, with a harmonic mean of 44.6.", "The remaining notes are on the crystal's structure and ground state.", "The crystal lies 16 meV per atom above another structure of this formula, one from the Materials Project in space group Pnma."]}, "run_times": {"this_property": ["r²SCAN single point with band energies, 8 runs (18 atoms, 160 k-points): from 19 s (bands at 220 k-points) to 83 s (bands at 765 k-points) on 16 vCPUs, summing to 6.4 min.", "BoltzTraP2, band interpolation and Boltzmann transport, 4 runs (18 atoms): from 3 s (6 bands, 80 irreducible k-points) to 12 s (7 bands, 1,530 irreducible k-points) on 4 vCPUs (AMD EPYC), summing to 23 s.", "Together these used 1.7 vCPU-hours."]}}